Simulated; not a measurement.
{"formula": "MgSc2VO6", "space_group": "P1", "property": "Bader charges", "method": {"name": "r²SCAN+U (U = 1 eV on V), with Bader's analysis of the density", "program": "our DFT code", "known_error": "In our tests on over 100 crystals, our DFT code's and VASP's mean charges of an element differed by 0.01 e in the median, and by about 0.3 e at most, in perchlorates, where our DFT code's match a calculation with all the electrons."}, "notes": ["Sites are numbered by element in the order of the structure's list, and are given only where an element's atoms differ by 0.05 e or more.", "A Bader charge is not an oxidation state: in a salt it's usually smaller, and in an alloy it also counts how the atoms share the space.", "Our own script averages the atoms' charges, and gives any maximum of the density on a bond between two like atoms of a non-metal or metalloid to those atoms.", "The remaining notes are on the crystal's structure and ground state.", "r²SCAN+U can choose the wrong magnetic order, or give one to a crystal that really has none.", "A U can give moments to a compound with one d electron that really has none, as it does the metal SrVO₃, and VO₂, whose ions really pair."], "values": {"mean_charges_e": {"Mg": 1.76, "Sc": 2.1, "V": 2.21, "O": -1.36}, "charges_of_unlike_sites_e": {"O1": -1.36, "O2": -1.38, "O3": -1.37, "O4": -1.38, "O5": -1.39, "O6": -1.29}, "mean_basin_volumes_Å3": {"Mg": 4.7, "Sc": 8.5, "V": 6.9, "O": 13.2}}, "structure": {"cell": {"a": 5.155, "b": 5.207, "c": 5.49, "alpha": 90.91, "beta": 117.41, "gamma": 119.74}, "sites": [["Mg", "1a", 0, 0, 0], ["Sc", "1a", 0.5709, 0.2808, 0.8585], ["Sc", "1a", 0.5779, 0.7922, 0.3577], ["V", "1a", 0.9871, 0.4905, 0.48], ["O", "1a", 0.0852, 0.2147, 0.6775], ["O", "1a", 0.0848, 0.3888, 0.1969], ["O", "1a", 0.472, 0.8614, 0.6815], ["O", "1a", 0.4968, 0.106, 0.1851], ["O", "1a", 0.8098, 0.6931, 0.1898], ["O", "1a", 0.8282, 0.5911, 0.6726]], "relaxed_in": "r²SCAN+U (U = 1 eV on V)", "starting_structure": "a calculated one from the Alexandria database"}, "ground_state": {"method": "r²SCAN+U", "program": "our DFT code", "energy_above_hull_meV_per_atom": 49, "magnetic_order": "ferromagnetic"}, "run_times": {"this_property": ["Our DFT code, r²SCAN+U single point with Bader charges (10 atoms, 384 k-points, spin-polarised): 39 s on 16 vCPUs (AMD EPYC)."]}}